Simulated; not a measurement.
{"formula": "EuZnSbF", "space_group": "P4/nmm", "property": "orbital make-up of the electronic states", "method": {"name": "r²SCAN, with Löwdin's projections of the states", "program": "our DFT code", "known_error": "In our tests on 61 crystals, our DFT code and VASP agreed within 0.05 eV on a centre and 1 point on a share nine times in ten, but another choice of orbitals often changes a share by 10 to 60% of itself, and typically moves a centre by 0.1 eV, or by 0.3 for an early metal's d and 0.7 for a metal's p."}, "notes": ["Our DFT code projects the states on free atoms' orbitals, made orthogonal by Löwdin's method, and our own script averages over energy, so counts and shares are approximate.", "A shell's centre is the mean energy of the middle 80% of its filled states, over all its element's atoms, and its marks are the means around their 10% and 90% points. Its count includes its share of the bonds, so a formally empty shell has one too.", "What a shell has below the lowest energy that is counted, as in the 2s bands of N, O and F, is left out, so its count can be short.", "In our tests against measurement (in arXiv:1505.05245 and arXiv:2007.11150), r²SCAN put the d states of Zn and Cd 1.6 to 3.2 eV too high.", "Energies are from the valence-band top, and states are counted down to −12 eV, or −17 for Zn 3d and Sb 5s. A shell may have gaps between its marks, so its centre is a mean and needn't be a level. Weight in a distant band can pull a mark far out, and the centre too.", "The shares of the highest filled and the lowest empty state are means over any states that are degenerate with them. Those within 0.3 eV can differ, since a flatter band nearby can outweigh that state.", "The d shell of Eu is wide enough to take in part of the neighbours' states, so its weight in the filled states can be too high.", "These states are calculated without spin–orbit coupling, which would split Eu 4f and Sb 5p, and could mix or swap the make-up of the band edges.", "The remaining notes are on the crystal's structure and ground state.", "r²SCAN can make the volume of a compound of divalent Eu 5% too small.", "r²SCAN puts europium's filled 4f states too high, so the real gap may be much wider than r²SCAN's.", "r²SCAN can choose the wrong magnetic order, or give one to a crystal that really has none."], "caution": "Some of these results are doubtful; see the notes after them.", "structure": {"origin_choice": 2, "cell": {"a": 4.271, "c": 9.325}, "sites": [["Eu", "2c", 0.25, 0.25, 0.3564], ["Zn", "2a", 0.75, 0.25, 0], ["Sb", "2c", 0.25, 0.25, 0.8188], ["F", "2b", 0.75, 0.25, 0.5]], "relaxed_in": "r²SCAN", "starting_structure": "a calculated one from the Open Quantum Materials Database"}, "values": {"filled_shells": {"Eu 5d": {"electrons_per_atom": 1.1, "centre_eV": -5.51, "lower_mark_eV": -9.9, "upper_mark_eV": -1.4}, "Eu 4f": {"electrons_per_atom": 7.0, "centre_eV": -0.1, "lower_mark_eV": -0.2, "upper_mark_eV": 0.0}, "Zn 3d": {"electrons_per_atom": 10.0, "centre_eV": -8.13, "lower_mark_eV": -8.4, "upper_mark_eV": -7.9}, "Sb 5s": {"electrons_per_atom": 1.6, "centre_eV": -9.94, "lower_mark_eV": -11.2, "upper_mark_eV": -5.8}, "Sb 5p": {"electrons_per_atom": 4.3, "centre_eV": -3.09, "lower_mark_eV": -5.9, "upper_mark_eV": -1.4}, "F 2p": {"electrons_per_atom": 5.5, "centre_eV": -7.22, "lower_mark_eV": -7.7, "upper_mark_eV": -6.8}}, "shares_within_0.3_eV_of_the_valence_band_top_percent": {"Eu 4f": 98, "Sb 5p": 1, "Eu 5d": 1, "the rest": 1}, "shares_within_0.3_eV_of_the_conduction_band_bottom_percent": {"Eu 4f": 38, "Eu 5d": 5, "Sb 5p": 5, "F 2p": 1, "the rest": 51}, "shares_of_the_highest_filled_state_percent": {"Eu 4f": 88, "Sb 5p": 10, "Eu 5d": 2}, "shares_of_the_lowest_empty_state_percent": {"Eu 4f": 76, "Eu 5d": 1, "the rest": 22}}, "ground_state": {"method": "r²SCAN", "program": "our DFT code", "energy_above_hull_meV_per_atom": 0, "magnetic_order": "antiferromagnetic", "kind_of_order_is_decided_in_this_method": false}, "notes_on_the_results": {"notes": ["The rest of the states lies in shells that aren't named, such as most elements' outer s, or in no orbital, as between the atoms. At the conduction-band bottom it is so large that the named shells are a poor description. Most metals' empty p shells aren't projected on, so their neighbours' counts and shares take in part of that weight.", "The remaining notes are on the crystal's structure and ground state.", "Going by its formulas, the lowest mixture of competing phases holds more trivalent Eu than the crystal does. r²SCAN binds that ion too weakly, and so puts the crystal too low against that mixture.", "The magnetic order is undecided, since the lowest states are too close to rank with confidence."]}, "run_times": {"this_property": ["Our DFT code, r²SCAN single point with density of states (16 atoms, 144 k-points, 486-point k-mesh for the density of states, spin-polarised): 82 s on 16 vCPUs (AMD EPYC)."]}}